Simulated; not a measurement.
{"material": "amorphous Y₂O₃", "defect": "Si in place of O", "method": "These results are calculated by density functional theory, in the hybrid HSE06 unless a key names another functional. The film is modelled by 6 periodic cells, with no surface, which were chosen from 12 for a low energy and a wide gap. First the learned potential PET-MAD-S 1.6 quenched them from the melt at about 600 K/ps, with springs to keep hot anions from pairing. r²SCAN then aged each by keeping whichever of over 100 local disturbances lowered it, and r²SCAN+rVV10 relaxed it to zero stress. Plain r²SCAN then relaxed its atoms once more. Each site is a random O atom of a cell. The film only relaxes about the defect, and isn't melted or annealed with it, so an impurity that was there during growth may be bonded otherwise. Our plane-wave PAW DFT code relaxed each charge at fixed volume and spin, first in r²SCAN (500 eV) from distorted starts and from the neighbouring charges' structures, and then in HSE06 (450 eV) from the best of those, at the k-point (¼, ¼, ¼), with Γ too for the band edges. Spin–orbit coupling and zero-point motion are left out. Charged cells have Kumagai and Oba's correction, and vertical levels that of Gake et al., both in our own code, with the film's dielectric constants from perturbation theory in r²SCAN, at Γ in one to three of its cells.", "known_error": "In our tests, mostly on vacancies, H and main-group guests in oxides and nitrides, a site's thermodynamic level in HSE06 moved by 0.05 eV in VASP at the same structures (root mean square), by 0.2 in a cell four times as large, and by 0.2 with 60% more starts, which moved a mean of six sites by 0.1. Most hardly moved, and a few by 1 eV or more. Those starts moved HSE06's vertical levels by 0.4 eV, and formation energies in both HSE06 and r²SCAN by 0.2, apart from two sites in Si₃N₄. Where we compared them, HSE06's gaps of such cells lay from about 1.5 eV under measured ones (SiO₂ and AlN) to about 1 over (Nb₂O₅), so whether a level near an edge is in a real film's gap isn't settled.", "check_against_measurements": "In HSE06, eleven vertical levels in amorphous oxides were 0.9 eV from measured absorption, photoemission and detrapping energies (root mean square), which misses our bar of 0.6, though an absorption also has the attraction that these leave out. The error in a change was 1.2 eV, against 2.1 for predicting none. HSE06's thermodynamic levels in two silicate glasses failed against redox potentials in melts: under 80% of pairs were in order, and changes were worse than predicting none. A melt compensates each charge and these cells don't, and the errors follow the defect's charge, by about 1 eV for each unit.", "definitions": "A level is the Fermi level at which two relaxed charges are equal in energy, whatever barrier lies between them. A vertical level keeps the atoms of its first charge, and has no attraction between electron and hole. Each method's edges are its own highest filled and lowest empty levels of the same cell with nothing added. They can be tail states, and they and the film's own traps can lie on the miscoordinated atoms that a fast quench leaves. U is the level at which a charge gains an electron less that at which it loses one. It is given only at sites where every carrier is on or beside the defect, so its mean needn't be the difference of the mean levels. A carrier counts as spread if under about half of it lies in a sphere of 15 atoms' volume. So small a cell can't hold a shallow, hydrogen-like state. A state with no unpaired electron is spin-restricted. Each method has its own state of each charge, which is the lowest that it found, except that one with a spread carrier has to be 0.7 eV lower to count, and one with a carrier trapped elsewhere 0.5 eV. Charges that weren't tried can be lower, as the film itself can trap further carriers. A bond is any contact within 0.45 Å of the covalent radii's sum that no third atom bridges at over 80°. Formation energies have the Fermi level at the method's own valence edge, and exchange atoms with Si and O₂ molecules. They leave out what the glass itself gained, where undoing the defect shows a gain. An atom's spin or share is that in its Voronoi cell.", "charges_tried": ["+2", "+1", "0", "−1", "−2"], "site": "3 of 6", "place_angstrom": [6.37, 10.37, 5.08], "bonds_of_the_O_that_was_there_in_r2scan": "Y at 2.17, Y at 2.24, Y at 2.25 Å", "the_host_cells_atoms_by_number_of_bonds_in_r2scan": {"O": {"3": 8, "4": 50, "5": 5}, "Y": {"5": 8, "6": 29, "7": 5}}, "structure_before_relaxing_made_from_the_r2scan_host": {"lattice_angstrom": [[11.461, 0.265, 0.094], [0.265, 11.883, 0.125], [0.094, 0.125, 11.383]], "positions_angstrom": {"O1": [6.71, 1.31, 3.44], "O2": [4.58, 6.41, 10.09], "O3": [4.72, 5.18, 1.33], "O4": [3.62, 2.58, 8.12], "O5": [1.41, 2.02, 0.9], "O6": [9.84, 6.15, 3.15], "O7": [6.94, 0.76, 10.71], "O8": [3.59, 11.79, 5.67], "O9": [2.15, 11.18, 8.25], "O10": [0.48, 10.54, 5.51], "O11": [2.15, 4.86, 11.24], "O12": [4.15, 1.92, 2.2], "O13": [1.6, 4.61, 2.91], "O14": [4.21, 11.12, 2.87], "O15": [2.88, 2.6, 5.21], "O16": [5.67, 2.54, 5.7], "O17": [8.7, 9.06, 3.64], "O18": [7.42, 6.36, 9.62], "O19": [11.04, 9.71, 8.73], "O20": [11.28, 8.02, 6.42], "O21": [7.31, 3.06, 0.83], "O22": [10.63, 5.05, 0.71], "O23": [3.86, 7.91, 2.62], "O24": [1.41, 9.98, 10.68], "O25": [9.98, 2.4, 0.68], "O26": [8.78, 3.75, 6.61], "O27": [8.49, 0.6, 5.7], "O28": [8.32, 6.71, 6.5], "O29": [1.1, 4.23, 8.65], "O30": [-0.27, 1.74, 9.38], "O31": [0.36, 8.18, 3.08], "O32": [2.91, 9.12, 5.62], "O33": [4.68, 5.31, 4.42], "O34": [1.42, 7.47, 0.61], "O35": [7.16, 11.08, 1.8], "O36": [1.02, 0.93, 3.74], "O37": [6.87, 3.22, 9.31], "O38": [7.2, 8.75, 0.53], "O39": [5.21, 5.1, 7.82], "O40": [10.17, 2.69, 3.69], "O41": [10.24, 11.42, 3.48], "O42": [10.7, 6.84, 9.01], "O43": [4.76, 9.11, 8.6], "O44": [5.89, 11.78, 7.91], "O45": [9.0, 0.25, 9.08], "O46": [8.81, 9.64, 6.3], "O47": [10.35, 11.24, 0.39], "O48": [10.15, 7.96, 0.41], "O49": [6.57, 7.58, 3.22], "O50": [7.8, 4.4, 3.88], "O51": [0.31, 1.78, 6.39], "O52": [4.58, 9.03, 11.45], "O53": [4.51, 3.21, 10.85], "O54": [9.44, 4.22, 9.52], "O55": [1.48, 11.01, 1.97], "O56": [2.05, 7.65, 8.48], "O57": [11.37, 4.82, 5.98], "O58": [4.24, 12.1, 10.81], "O59": [2.87, 5.96, 6.44], "O60": [7.75, 5.72, 1.06], "O61": [5.25, 7.91, 6.1], "O62": [7.92, 9.5, 9.15], "Y63": [11.04, 1.03, 2.0], "Y64": [9.46, 8.31, 7.87], "Y65": [5.46, 9.4, 2.04], "Y66": [8.03, 11.24, 3.84], "Y67": [7.23, 8.31, 5.23], "Y68": [8.01, 11.31, 7.62], "Y69": [7.66, 2.53, 5.04], "Y70": [4.81, 10.2, 6.58], "Y71": [10.77, 3.45, 7.81], "Y72": [10.59, 9.27, 4.7], "Y73": [9.08, 3.98, 2.0], "Y74": [9.42, 5.37, 5.15], "Y75": [1.3, 9.39, 7.14], "Y76": [3.5, 6.97, 0.63], "Y77": [10.61, 0.78, 5.13], "Y78": [6.14, 5.49, 2.93], "Y79": [0.55, 7.94, 10.06], "Y80": [7.42, 4.87, 7.98], "Y81": [0.34, 3.37, 10.84], "Y82": [11.73, 9.68, 1.36], "Y83": [3.05, 3.69, 1.46], "Y84": [4.22, 4.07, 6.13], "Y85": [2.85, 0.4, 1.17], "Y86": [11.43, 11.69, 9.73], "Y87": [4.18, 7.09, 7.9], "Y88": [8.35, 10.78, 11.15], "Y89": [3.31, 4.37, 9.44], "Y90": [0.86, 6.01, 7.26], "Y91": [8.53, 7.68, 1.98], "Y92": [6.23, 4.71, 11.03], "Y93": [2.33, 1.22, 7.0], "Y94": [0.31, 6.13, 2.0], "Y95": [6.3, 8.26, 10.08], "Y96": [3.45, 10.3, 9.93], "Y97": [6.14, 1.29, 1.32], "Y98": [5.28, 1.55, 9.31], "Y99": [0.92, 3.1, 4.39], "Y100": [3.65, 7.23, 4.65], "Y101": [4.55, 1.22, 4.29], "Y102": [9.39, 6.13, 10.63], "Y103": [8.68, 2.21, 10.31], "Y104": [2.3, 10.75, 4.1], "Si105": [6.37, 10.37, 5.08]}}, "gap_in_hse06_ev": 5.29, "gap_in_r2scan_ev": 4.3, "levels": [{"charges": "+2/+1", "above_valence_edge_in_hse06_ev": 4.18, "below_conduction_edge_in_hse06_ev": 1.11, "above_valence_edge_in_r2scan_ev": 3.45}, {"charges": "+1/0", "above_valence_edge_in_hse06_ev": 3.06, "below_conduction_edge_in_hse06_ev": 2.24, "above_valence_edge_in_r2scan_ev": 2.3}, {"charges": "0/−1", "above_valence_edge_in_hse06_ev": 4.51, "below_conduction_edge_in_hse06_ev": 0.79, "above_valence_edge_in_r2scan_ev": 3.6}, {"charges": "−1/−2", "above_valence_edge_in_hse06_ev": 3.79, "below_conduction_edge_in_hse06_ev": 1.5, "above_valence_edge_in_r2scan_ev": 2.99}, {"charges": "+2/0", "above_valence_edge_in_hse06_ev": 3.62, "below_conduction_edge_in_hse06_ev": 1.67, "above_valence_edge_in_r2scan_ev": 2.88}, {"charges": "0/−2", "above_valence_edge_in_hse06_ev": 4.15, "below_conduction_edge_in_hse06_ev": 1.15, "above_valence_edge_in_r2scan_ev": 3.29}], "vertical_levels": [{"from_charge": "+1", "to_charge": "+2", "above_valence_edge_in_hse06_ev": 1.66, "below_conduction_edge_in_hse06_ev": 3.64}, {"from_charge": "+1", "to_charge": "0", "above_valence_edge_in_hse06_ev": 3.89, "below_conduction_edge_in_hse06_ev": 1.4}, {"from_charge": "0", "to_charge": "+1", "above_valence_edge_in_hse06_ev": 2.21, "below_conduction_edge_in_hse06_ev": 3.08}, {"from_charge": "0", "to_charge": "−1", "above_valence_edge_in_hse06_ev": 5.52, "below_conduction_edge_in_hse06_ev": -0.23, "notes_on_hse06": ["Here it lies within the conduction band."]}, {"from_charge": "−1", "to_charge": "0", "above_valence_edge_in_hse06_ev": 2.29, "below_conduction_edge_in_hse06_ev": 3.0}, {"from_charge": "−1", "to_charge": "−2", "above_valence_edge_in_hse06_ev": 4.73, "below_conduction_edge_in_hse06_ev": 0.56}, {"from_charge": "−2", "to_charge": "−1", "above_valence_edge_in_hse06_ev": 2.89, "below_conduction_edge_in_hse06_ev": 2.41}], "u_by_charge_in_hse06_ev": {"+1": -1.13, "0": 1.45, "−1": -0.72}, "gained_by_the_glass_itself_in_hse06_ev": 0.3, "gained_by_the_glass_itself_in_r2scan_ev": 0.47, "states_in_hse06": [{"charge": "+2", "unpaired_electrons": 0, "carriers": "on or beside the defect", "lowest_of_the_charges_tried_at_fermi_levels": "below 3.62 eV", "formation_energy_in_r2scan_ev": 0.26, "correction_included_in_hse06_ev": 0.35, "bonds_of_the_added_Si": "O at 1.73, O at 1.75, Y at 2.99 Å", "new_bonds_between_anions": ["O46–Si105 at 1.75 Å", "O61–Si105 at 1.73 Å"], "other_minima": [{"uncorrected_energy_over_this_in_hse06_ev": 0.42, "unpaired_electrons": 0}], "unpaired_electrons_tried_in_either_method": [0, 2], "starts": {"HSE06": 2, "r²SCAN": 24}, "largest_force_ev_per_angstrom": 0.007, "relaxed_positions_of_atoms_that_moved_over_0.15_angstrom": {"O2": [4.19, 6.01, 9.88], "O3": [4.57, 5.27, 1.18], "O4": [3.72, 2.76, 8.03], "O5": [1.2, 2.48, 1.78], "O6": [10.33, 6.9, 3.4], "O7": [7.63, 0.34, 10.35], "O8": [3.74, 11.68, 5.48], "O9": [2.38, 10.84, 8.22], "O10": [0.65, 10.21, 5.3], "O11": [1.8, 4.92, 11.51], "O13": [1.87, 5.25, 3.11], "O14": [4.01, 10.96, 2.57], "O15": [3.04, 2.74, 5.17], "O17": [9.74, 9.76, 2.42], "O18": [7.22, 6.28, 9.68], "O19": [10.95, 10.19, 8.21], "O20": [11.34, 7.83, 6.3], "O21": [7.01, 2.95, 0.77], "O22": [10.28, 4.94, 0.82], "O23": [4.11, 7.61, 2.37], "O24": [2.14, 10.76, 11.16], "O25": [9.78, 2.28, 0.92], "O26": [8.75, 3.76, 6.45], "O27": [9.07, 1.09, 6.97], "O28": [8.48, 6.59, 6.53], "O29": [0.58, 4.06, 8.99], "O30": [1.58, 1.61, 10.47], "O31": [1.4, 8.67, 3.21], "O32": [3.35, 8.48, 6.01], "O33": [4.7, 5.86, 4.56], "O34": [1.29, 7.71, 0.38], "O36": [0.74, 1.16, 4.45], "O37": [6.66, 3.27, 9.26], "O38": [7.25, 8.58, 0.6], "O39": [5.69, 5.82, 7.11], "O40": [10.24, 3.61, 3.62], "O41": [9.68, 12.6, 4.26], "O42": [10.39, 7.09, 8.94], "O43": [4.89, 8.95, 8.58], "O44": [4.8, 11.88, 8.21], "O45": [10.18, 1.45, 9.47], "O46": [9.04, 9.72, 5.34], "O47": [10.75, 10.49, -0.41], "O48": [10.08, 7.63, 0.41], "O49": [6.72, 8.04, 3.34], "O50": [7.72, 5.39, 3.81], "O51": [0.55, 1.16, 7.35], "O52": [4.72, 8.88, 11.25], "O53": [4.23, 3.21, 10.87], "O54": [9.25, 4.18, 9.42], "O55": [1.11, 11.52, 2.24], "O56": [1.71, 7.64, 8.62], "O57": [11.46, 4.57, 6.14], "O58": [4.81, 12.19, 11.18], "O59": [2.74, 5.32, 7.34], "O60": [7.58, 5.74, 1.06], "O61": [6.71, 9.03, 6.39], "O62": [8.44, 9.39, 9.48], "Y63": [10.91, 1.56, 2.7], "Y64": [9.4, 8.42, 7.45], "Y65": [5.42, 9.4, 1.86], "Y66": [8.24, 11.12, 3.6], "Y67": [6.63, 7.03, 5.46], "Y68": [9.11, 11.49, 8.74], "Y69": [7.86, 2.01, 5.39], "Y70": [4.8, 10.19, 6.76], "Y71": [10.52, 3.05, 7.87], "Y72": [10.9, 8.85, 4.36], "Y73": [8.66, 4.0, 2.01], "Y74": [9.62, 5.29, 5.03], "Y75": [1.39, 9.21, 7.09], "Y76": [3.35, 7.0, 0.28], "Y77": [10.82, 0.37, 5.86], "Y78": [5.83, 6.05, 2.69], "Y79": [-0.01, 8.33, 10.0], "Y81": [0.19, 3.19, 11.15], "Y82": [12.07, 9.95, 1.34], "Y84": [4.36, 4.16, 6.22], "Y85": [2.54, 0.56, 0.87], "Y86": [12.26, 12.09, 9.7], "Y87": [3.9, 7.05, 7.96], "Y88": [8.7, 10.36, 11.66], "Y89": [2.78, 4.18, 9.45], "Y90": [0.6, 5.84, 7.58], "Y91": [8.58, 7.56, 2.14], "Y92": [5.95, 4.7, 10.92], "Y93": [2.69, 1.09, 7.0], "Y94": [0.28, 6.05, 1.55], "Y95": [6.57, 8.33, 9.98], "Y96": [3.93, 10.53, 9.91], "Y97": [5.91, 1.08, 1.28], "Y98": [5.11, 1.71, 9.36], "Y99": [1.09, 3.37, 4.37], "Y100": [2.91, 7.1, 4.04], "Y101": [4.66, 1.37, 4.28], "Y102": [9.24, 6.11, 10.6], "Y103": [8.48, 2.35, 10.51], "Y104": [2.3, 10.84, 3.95], "Si105": [7.76, 10.4, 6.3]}}, {"charge": "+1", "unpaired_electrons": 1, "carriers": "on or beside the defect", "formation_energy_in_r2scan_ev": 3.71, "correction_included_in_hse06_ev": 0.2, "bonds_of_the_added_Si": "O at 1.73, Y at 2.87, Y at 3.09, Y at 3.32, Y at 3.42 Å", "new_bonds_between_anions": ["O8–Si105 at 1.73 Å"], "atoms_with_most_spin": [{"atom": "Si105", "spin": 0.59}], "other_minima": [{"uncorrected_energy_over_this_in_hse06_ev": 0.62, "unpaired_electrons": 1}, {"uncorrected_energy_over_this_in_hse06_ev": 0.71, "unpaired_electrons": 1}, {"uncorrected_energy_over_this_in_hse06_ev": 0.9, "unpaired_electrons": 1}], "unpaired_electrons_tried_in_either_method": [1, 3], "starts": {"HSE06": 5, "r²SCAN": 26}, "largest_force_ev_per_angstrom": 0.015, "relaxed_positions_of_atoms_that_moved_over_0.15_angstrom": {"O1": [7.8, 1.54, 3.16], "O2": [4.77, 6.46, 10.42], "O3": [4.72, 5.24, 1.72], "O4": [3.62, 2.73, 8.27], "O5": [1.47, 2.29, 0.64], "O6": [10.13, 6.67, 3.46], "O7": [6.64, 0.8, 10.96], "O8": [4.21, 11.12, 5.28], "O9": [2.45, 11.36, 7.79], "O10": [0.92, 10.06, 5.12], "O11": [2.06, 5.68, 11.59], "O12": [4.19, 1.85, 2.08], "O13": [1.9, 4.78, 3.11], "O14": [3.97, 10.85, 2.53], "O15": [2.63, 2.27, 5.75], "O16": [5.25, 2.55, 4.97], "O17": [9.82, 9.42, 2.84], "O18": [7.46, 6.24, 9.81], "O19": [10.71, 10.56, 7.64], "O20": [11.57, 7.95, 6.64], "O21": [7.14, 3.04, 0.81], "O22": [10.52, 4.69, 0.67], "O23": [4.1, 7.88, 2.91], "O24": [1.13, 9.41, 9.38], "O25": [9.84, 2.07, 0.61], "O26": [8.14, 4.01, 6.56], "O27": [8.76, 1.2, 6.32], "O28": [8.99, 7.2, 6.1], "O29": [1.18, 4.04, 8.9], "O30": [-0.03, 1.41, 9.04], "O31": [1.2, 7.9, 3.27], "O32": [3.06, 8.29, 5.79], "O33": [4.75, 5.77, 5.05], "O34": [1.94, 8.47, 0.35], "O35": [7.28, 10.97, 1.84], "O36": [1.65, 1.58, 3.31], "O37": [6.65, 3.44, 9.43], "O38": [7.36, 8.62, 0.37], "O39": [4.76, 5.15, 7.87], "O40": [10.58, 3.71, 3.46], "O41": [10.51, 12.1, 3.75], "O42": [10.64, 7.0, 9.11], "O43": [4.37, 9.11, 8.63], "O44": [6.08, 12.23, 8.18], "O45": [8.79, 0.41, 9.27], "O46": [8.81, 9.99, 5.63], "O47": [10.16, 10.42, -0.06], "O48": [10.67, 7.45, 0.64], "O49": [7.03, 7.8, 3.43], "O51": [0.08, 1.66, 6.23], "O52": [4.79, 9.03, 11.49], "O53": [4.29, 3.53, 10.97], "O54": [9.55, 3.94, 9.49], "O55": [1.1, 11.28, 1.36], "O56": [2.29, 6.74, 8.56], "O57": [10.89, 4.53, 6.32], "O58": [3.79, 12.02, 10.55], "O59": [2.15, 5.07, 5.92], "O60": [7.91, 5.7, 1.2], "O61": [6.37, 7.37, 7.39], "O62": [7.99, 9.57, 8.93], "Y63": [11.29, 1.47, 2.23], "Y64": [9.71, 8.5, 7.79], "Y65": [5.66, 9.42, 2.03], "Y66": [8.6, 11.18, 3.58], "Y67": [7.23, 8.34, 5.6], "Y68": [8.05, 11.46, 7.61], "Y69": [7.35, 2.49, 5.03], "Y70": [4.57, 10.95, 7.49], "Y71": [9.91, 2.89, 7.47], "Y72": [10.84, 8.51, 4.6], "Y73": [8.83, 3.73, 2.0], "Y74": [9.35, 5.28, 5.01], "Y75": [1.47, 9.32, 7.15], "Y76": [3.59, 7.06, 0.83], "Y77": [10.71, 0.06, 5.67], "Y78": [6.02, 5.82, 3.32], "Y79": [0.95, 7.36, 10.28], "Y80": [6.94, 5.15, 8.01], "Y81": [0.06, 3.04, 10.56], "Y82": [11.53, 9.63, 1.42], "Y84": [4.04, 3.84, 6.26], "Y85": [2.72, 0.44, 1.04], "Y86": [11.14, 11.48, 9.59], "Y87": [4.2, 7.2, 7.34], "Y88": [8.14, 10.76, 11.03], "Y89": [3.24, 4.75, 9.49], "Y90": [0.64, 5.64, 7.43], "Y91": [8.69, 7.7, 1.9], "Y92": [6.15, 4.86, 11.27], "Y93": [1.78, 1.65, 7.74], "Y94": [0.19, 5.63, 1.95], "Y95": [6.26, 8.14, 9.88], "Y96": [3.16, 9.94, 10.3], "Y97": [6.26, 1.23, 1.67], "Y98": [5.05, 1.77, 9.64], "Y99": [0.92, 3.26, 4.73], "Y100": [2.78, 6.45, 4.32], "Y101": [3.65, 1.21, 4.15], "Y102": [9.43, 5.95, 10.62], "Y103": [8.28, 2.26, 10.43], "Y104": [2.76, 9.57, 3.92], "Si105": [5.9, 10.82, 5.03]}}, {"charge": "0", "unpaired_electrons": 0, "carriers": "on or beside the defect", "lowest_of_the_charges_tried_at_fermi_levels": "above 3.62 eV and below 4.15 eV", "formation_energy_in_r2scan_ev": 6.02, "bonds_of_the_added_Si": "O at 1.82, Y at 2.85, Y at 2.99, Y at 3.23, Y at 3.37 Å", "new_bonds_between_anions": ["O8–Si105 at 1.82 Å"], "other_minima": [{"uncorrected_energy_over_this_in_hse06_ev": 0.88, "unpaired_electrons": 0}, {"uncorrected_energy_over_this_in_hse06_ev": 1.01, "unpaired_electrons": 0}, {"uncorrected_energy_over_this_in_hse06_ev": 1.39, "unpaired_electrons": 0}, {"uncorrected_energy_over_this_in_hse06_ev": 1.76, "unpaired_electrons": 2}], "unpaired_electrons_tried_in_either_method": [0, 2], "starts": {"HSE06": 7, "r²SCAN": 47}, "largest_force_ev_per_angstrom": 0.021, "relaxed_positions_of_atoms_that_moved_over_0.15_angstrom": {"O1": [7.85, 1.57, 3.11], "O2": [4.78, 6.47, 10.41], "O3": [4.73, 5.25, 1.71], "O4": [3.6, 2.75, 8.28], "O5": [1.47, 2.32, 0.65], "O6": [10.14, 6.62, 3.43], "O7": [6.64, 0.81, 10.95], "O8": [4.16, 11.11, 5.23], "O9": [2.49, 11.35, 7.78], "O10": [0.93, 10.05, 5.11], "O11": [2.08, 5.72, 11.58], "O12": [4.2, 1.86, 2.07], "O13": [1.91, 4.77, 3.1], "O14": [3.98, 10.84, 2.48], "O15": [2.66, 2.26, 5.75], "O16": [5.24, 2.71, 4.9], "O17": [9.8, 9.4, 2.84], "O18": [7.47, 6.24, 9.78], "O19": [10.74, 10.55, 7.63], "O20": [11.58, 7.94, 6.62], "O21": [7.13, 3.04, 0.79], "O22": [10.54, 4.69, 0.66], "O23": [4.08, 7.88, 2.91], "O24": [1.16, 9.43, 9.38], "O25": [9.84, 2.07, 0.59], "O26": [8.14, 3.98, 6.54], "O27": [8.78, 1.19, 6.31], "O28": [9.0, 7.19, 6.04], "O29": [1.17, 4.1, 8.94], "O30": [0.0, 1.41, 9.02], "O31": [1.18, 7.87, 3.24], "O32": [3.05, 8.28, 5.79], "O33": [4.72, 5.82, 5.08], "O34": [1.95, 8.5, 0.34], "O35": [7.31, 10.97, 1.81], "O36": [1.68, 1.55, 3.31], "O37": [6.64, 3.44, 9.42], "O38": [7.38, 8.62, 0.35], "O39": [4.76, 5.16, 7.87], "O40": [10.59, 3.62, 3.45], "O41": [10.51, 12.06, 3.74], "O42": [10.64, 7.04, 9.08], "O43": [4.41, 9.12, 8.61], "O44": [6.06, 12.23, 8.23], "O45": [8.79, 0.42, 9.25], "O46": [8.85, 9.97, 5.65], "O47": [10.16, 10.41, -0.07], "O48": [10.68, 7.46, 0.62], "O49": [7.04, 7.71, 3.4], "O51": [0.1, 1.63, 6.22], "O52": [4.81, 9.05, 11.48], "O53": [4.3, 3.56, 10.97], "O54": [9.56, 3.94, 9.47], "O55": [1.06, 11.3, 1.35], "O56": [2.29, 6.77, 8.54], "O57": [10.89, 4.52, 6.31], "O58": [3.76, 12.06, 10.57], "O59": [2.13, 5.06, 5.91], "O60": [7.94, 5.68, 1.13], "O61": [6.4, 7.37, 7.35], "O62": [7.98, 9.59, 8.91], "Y63": [11.27, 1.49, 2.26], "Y64": [9.68, 8.52, 7.74], "Y65": [5.69, 9.43, 2.08], "Y66": [8.57, 11.18, 3.59], "Y67": [7.21, 8.35, 5.53], "Y68": [8.01, 11.47, 7.56], "Y69": [7.33, 2.44, 5.01], "Y70": [4.61, 10.94, 7.41], "Y71": [9.92, 2.86, 7.46], "Y72": [10.83, 8.49, 4.59], "Y73": [8.84, 3.72, 1.98], "Y74": [9.34, 5.27, 5.0], "Y75": [1.47, 9.31, 7.14], "Y76": [3.61, 7.1, 0.83], "Y77": [10.71, 0.04, 5.66], "Y78": [6.0, 5.76, 3.36], "Y79": [0.95, 7.39, 10.26], "Y80": [6.95, 5.15, 7.99], "Y81": [0.06, 3.03, 10.56], "Y82": [11.53, 9.65, 1.43], "Y84": [4.02, 3.87, 6.26], "Y85": [2.69, 0.45, 1.07], "Y86": [11.14, 11.48, 9.58], "Y87": [4.22, 7.21, 7.32], "Y88": [8.14, 10.76, 11.01], "Y89": [3.24, 4.78, 9.5], "Y90": [0.63, 5.65, 7.43], "Y91": [8.69, 7.67, 1.88], "Y92": [6.17, 4.88, 11.26], "Y93": [1.8, 1.61, 7.72], "Y94": [0.23, 5.66, 1.92], "Y95": [6.27, 8.15, 9.87], "Y96": [3.19, 9.97, 10.28], "Y97": [6.27, 1.23, 1.66], "Y98": [5.02, 1.77, 9.65], "Y99": [0.93, 3.24, 4.72], "Y100": [2.75, 6.48, 4.31], "Y101": [3.71, 1.22, 4.17], "Y102": [9.45, 5.95, 10.6], "Y103": [8.28, 2.26, 10.41], "Y104": [2.84, 9.61, 3.95], "Si105": [5.94, 10.84, 4.97]}}, {"charge": "−1", "unpaired_electrons": 1, "carriers": "on or beside the defect", "formation_energy_in_r2scan_ev": 9.61, "correction_included_in_hse06_ev": -0.04, "bonds_of_the_added_Si": "Y at 2.84, Y at 2.85, Y at 2.86, Y at 3.16, Y at 3.17, Y at 3.33 Å", "atoms_with_most_spin": [{"atom": "Si105", "spin": 0.56}, {"atom": "O8", "spin": 0.11, "from_the_added_atom_angstrom": 2.9, "bonds": "Y at 2.15, Y at 2.16, Y at 2.19 Å"}], "other_minima": [{"uncorrected_energy_over_this_in_hse06_ev": 0.21, "unpaired_electrons": 1}, {"uncorrected_energy_over_this_in_hse06_ev": 0.7, "unpaired_electrons": 1}, {"uncorrected_energy_over_this_in_hse06_ev": 0.96, "unpaired_electrons": 1}], "unpaired_electrons_tried_in_either_method": [1], "starts": {"HSE06": 5, "r²SCAN": 38}, "largest_force_ev_per_angstrom": 0.01, "relaxed_positions_of_atoms_that_moved_over_0.15_angstrom": {"O1": [7.9, 1.53, 3.08], "O2": [4.8, 6.49, 10.4], "O3": [4.74, 5.27, 1.71], "O4": [3.68, 2.75, 8.28], "O5": [1.5, 2.32, 0.67], "O6": [10.1, 6.6, 3.52], "O7": [6.7, 0.82, 10.95], "O8": [3.46, 11.15, 5.43], "O9": [2.47, 11.35, 8.11], "O10": [0.85, 9.92, 5.08], "O11": [2.1, 5.73, 11.61], "O13": [1.92, 4.74, 3.12], "O14": [4.04, 10.89, 2.58], "O15": [2.69, 2.27, 5.79], "O16": [5.28, 2.63, 4.92], "O17": [9.86, 9.39, 2.78], "O18": [7.51, 6.28, 9.77], "O19": [10.77, 10.55, 7.61], "O20": [11.53, 7.86, 6.61], "O21": [7.16, 3.06, 0.81], "O22": [10.57, 4.72, 0.71], "O23": [4.11, 7.93, 2.9], "O24": [1.11, 9.36, 9.36], "O25": [9.88, 2.09, 0.61], "O26": [8.16, 3.83, 6.56], "O27": [8.85, 1.08, 6.3], "O28": [8.67, 6.77, 6.44], "O29": [1.26, 4.02, 8.92], "O30": [0.0, 1.43, 9.06], "O31": [1.19, 7.73, 3.15], "O32": [3.0, 8.19, 5.78], "O33": [4.82, 5.8, 5.04], "O34": [1.98, 8.53, 0.29], "O35": [7.32, 10.98, 1.78], "O36": [1.7, 1.53, 3.33], "O37": [6.71, 3.48, 9.42], "O38": [7.42, 8.62, 0.36], "O39": [4.84, 5.17, 7.85], "O40": [10.61, 3.54, 3.48], "O41": [10.57, 12.05, 3.74], "O42": [10.69, 6.97, 9.1], "O43": [4.32, 9.15, 8.56], "O44": [6.04, 12.17, 8.24], "O45": [8.83, 0.46, 9.22], "O46": [9.05, 9.49, 5.7], "O47": [10.2, 10.46, -0.08], "O48": [10.7, 7.47, 0.63], "O49": [7.06, 7.69, 3.41], "O51": [0.15, 1.59, 6.27], "O52": [4.83, 9.11, 11.46], "O53": [4.34, 3.55, 10.97], "O54": [9.62, 3.96, 9.49], "O55": [1.11, 11.29, 1.37], "O56": [2.31, 6.71, 8.55], "O57": [10.94, 4.45, 6.34], "O58": [3.85, 12.1, 10.66], "O59": [2.2, 5.07, 5.92], "O60": [7.94, 5.68, 1.17], "O61": [6.31, 7.49, 7.46], "O62": [8.03, 9.6, 8.94], "Y63": [11.31, 1.5, 2.27], "Y64": [9.66, 8.43, 7.72], "Y65": [5.68, 9.45, 2.1], "Y66": [8.65, 11.15, 3.49], "Y67": [7.21, 8.26, 5.56], "Y69": [7.37, 2.33, 5.02], "Y70": [4.54, 10.95, 7.3], "Y71": [9.95, 2.79, 7.5], "Y72": [10.91, 8.5, 4.56], "Y73": [8.88, 3.71, 2.0], "Y74": [9.34, 5.18, 5.08], "Y75": [1.45, 9.27, 7.14], "Y76": [3.63, 7.14, 0.82], "Y77": [10.78, 0.03, 5.66], "Y78": [6.09, 5.72, 3.3], "Y79": [0.99, 7.35, 10.27], "Y80": [7.07, 5.28, 7.9], "Y81": [0.1, 3.05, 10.59], "Y82": [11.58, 9.65, 1.38], "Y84": [4.1, 3.85, 6.26], "Y86": [11.19, 11.48, 9.54], "Y87": [4.18, 7.19, 7.34], "Y88": [8.18, 10.76, 11.02], "Y89": [3.31, 4.75, 9.48], "Y90": [0.66, 5.6, 7.44], "Y91": [8.7, 7.67, 1.89], "Y92": [6.2, 4.89, 11.21], "Y93": [1.84, 1.65, 7.79], "Y94": [0.26, 5.71, 1.98], "Y95": [6.27, 8.18, 9.84], "Y96": [3.17, 10.05, 10.21], "Y97": [6.29, 1.24, 1.66], "Y98": [5.08, 1.75, 9.65], "Y99": [0.98, 3.21, 4.73], "Y100": [2.83, 6.45, 4.28], "Y101": [3.71, 1.1, 4.24], "Y102": [9.48, 5.95, 10.62], "Y103": [8.31, 2.29, 10.42], "Y104": [2.84, 9.65, 4.02], "Si105": [6.29, 10.91, 5.03]}}, {"charge": "−2", "unpaired_electrons": 0, "lowest_of_the_charges_tried_at_fermi_levels": "above 4.15 eV", "formation_energy_in_r2scan_ev": 12.6, "correction_included_in_hse06_ev": 0.13, "bonds_of_the_added_Si": "Y at 2.81, Y at 2.82, Y at 2.83, Y at 3.10, Y at 3.13, Y at 3.26 Å", "other_minima": [{"uncorrected_energy_over_this_in_hse06_ev": 0.59, "unpaired_electrons": 0}], "unpaired_electrons_tried_in_either_method": [0], "starts": {"HSE06": 4, "r²SCAN": 17}, "largest_force_ev_per_angstrom": 0.039, "relaxed_positions_of_atoms_that_moved_over_0.15_angstrom": {"O1": [7.87, 1.52, 3.06], "O2": [4.79, 6.5, 10.4], "O3": [4.73, 5.28, 1.7], "O4": [3.68, 2.74, 8.28], "O5": [1.48, 2.35, 0.68], "O6": [10.07, 6.55, 3.51], "O7": [6.7, 0.82, 10.94], "O8": [3.08, 11.17, 5.6], "O9": [2.48, 11.39, 8.28], "O10": [0.77, 9.86, 5.01], "O11": [2.09, 5.74, 11.62], "O13": [1.9, 4.71, 3.12], "O14": [3.93, 10.89, 2.62], "O15": [2.67, 2.27, 5.79], "O16": [5.25, 2.58, 4.94], "O17": [9.84, 9.37, 2.78], "O18": [7.49, 6.27, 9.76], "O19": [10.82, 10.58, 7.58], "O20": [11.55, 7.85, 6.63], "O21": [7.13, 3.06, 0.81], "O22": [10.54, 4.72, 0.7], "O23": [4.1, 7.91, 2.91], "O24": [1.1, 9.34, 9.33], "O25": [9.85, 2.1, 0.6], "O26": [8.14, 3.8, 6.56], "O27": [8.86, 1.07, 6.28], "O28": [8.65, 6.73, 6.47], "O29": [1.26, 3.99, 8.91], "O30": [-0.02, 1.44, 9.06], "O31": [1.18, 7.65, 3.13], "O32": [2.96, 8.16, 5.79], "O33": [4.8, 5.76, 5.02], "O34": [1.97, 8.55, 0.29], "O35": [7.29, 10.96, 1.77], "O36": [1.65, 1.48, 3.34], "O37": [6.7, 3.48, 9.42], "O38": [7.46, 8.59, 0.3], "O39": [4.84, 5.16, 7.84], "O40": [10.58, 3.5, 3.48], "O41": [10.54, 12.04, 3.71], "O43": [4.29, 9.15, 8.55], "O44": [6.02, 12.15, 8.24], "O45": [8.83, 0.47, 9.21], "O46": [9.13, 9.38, 5.72], "O47": [10.18, 10.44, -0.11], "O48": [10.69, 7.47, 0.62], "O49": [7.04, 7.72, 3.41], "O50": [7.66, 4.34, 3.85], "O51": [0.14, 1.59, 6.27], "O52": [4.84, 9.12, 11.48], "O53": [4.33, 3.54, 10.98], "O54": [9.61, 3.96, 9.49], "O55": [1.04, 11.33, 1.26], "O56": [2.31, 6.66, 8.58], "O57": [10.92, 4.44, 6.34], "O58": [3.9, 12.1, 10.75], "O59": [2.18, 5.05, 5.92], "O60": [7.9, 5.68, 1.17], "O61": [6.29, 7.5, 7.46], "O62": [8.03, 9.6, 8.91], "Y63": [11.26, 1.5, 2.26], "Y64": [9.68, 8.42, 7.71], "Y65": [5.63, 9.48, 2.17], "Y66": [8.61, 11.14, 3.48], "Y67": [7.21, 8.33, 5.57], "Y69": [7.34, 2.3, 5.01], "Y70": [4.51, 10.95, 7.25], "Y71": [9.93, 2.76, 7.49], "Y72": [10.89, 8.45, 4.56], "Y73": [8.85, 3.72, 2.0], "Y74": [9.31, 5.16, 5.09], "Y75": [1.45, 9.34, 7.11], "Y76": [3.63, 7.16, 0.82], "Y77": [10.8, 0.03, 5.62], "Y78": [6.07, 5.75, 3.29], "Y79": [0.99, 7.36, 10.26], "Y80": [7.07, 5.29, 7.88], "Y81": [0.08, 3.06, 10.59], "Y82": [11.55, 9.65, 1.37], "Y84": [4.1, 3.83, 6.24], "Y85": [2.69, 0.47, 1.16], "Y86": [11.19, 11.49, 9.54], "Y87": [4.16, 7.19, 7.36], "Y88": [8.16, 10.75, 10.99], "Y89": [3.3, 4.73, 9.47], "Y90": [0.66, 5.58, 7.43], "Y91": [8.68, 7.68, 1.88], "Y92": [6.19, 4.89, 11.2], "Y93": [1.82, 1.65, 7.79], "Y94": [0.26, 5.71, 1.97], "Y95": [6.26, 8.18, 9.84], "Y96": [3.16, 10.09, 10.21], "Y97": [6.25, 1.24, 1.66], "Y98": [5.07, 1.72, 9.65], "Y99": [0.96, 3.18, 4.73], "Y100": [2.81, 6.43, 4.28], "Y101": [3.68, 1.02, 4.29], "Y102": [9.46, 5.96, 10.62], "Y103": [8.3, 2.29, 10.41], "Y104": [2.83, 9.65, 4.09], "Si105": [6.25, 10.92, 5.04]}}]}